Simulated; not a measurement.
{"material": "amorphous Si₆₆Y₂₈Mg₆ oxynitride with 42% N", "family": "silicate glasses and oxynitrides", "design": {"base": "Si", "second": "Mg", "second_percent": 6, "third": "Y", "third_percent": 28, "fourth": null, "fourth_percent": 0, "nitrogen": 42}, "nominal_atomic_percent": {"Mg": 2.41, "N": 25.12, "O": 34.68, "Si": 26.53, "Y": 11.26}, "method": "One cell of this glass, which learned potentials quenched from the melt and DFT then relaxed. One cell's values scatter about the glass's. Springs kept the hot anions from pairing. So fast a quench leaves more disorder than a real glass has, and the composition may really crystallise or unmix. VASP then calculated the cells in r²SCAN+rVV10 at one k-point, without spin. A cell counts as relaxed if no force is over 0.15 eV/Å. A learned potential proposes how the ions follow a strain or a field, and directions in which it slides are pinned. That can leave one cell's modulus a fifth too high. The moduli are Voigt's averages, an upper bound. Neighbours are counted within 1.32 times the cation's usual distance to its three nearest anions, and their means are over the cations. The mean bond length averages each kind of bond's median. The formation energy is from the elements' crystals and molecules, whose runs had their own cutoff and k-meshes, with no correction. The electrons' responses are plain r²SCAN's. The spectrum is of independent electrons on a finer mesh, with the empty bands raised by HSE06's shift. Tauc's line is fitted where α is 30,000 to 200,000 per cm, and no gap is given where it ends well below the cells' lowest transitions. The index is at 633 nm, from ε∞ in a finite field, with that spectrum's dispersion.", "check_against_measurements": {"summary": "Against measurements on dense films and bulk glasses of oxides and oxynitrides, this method's mean error, and its root-mean-square error in a change, were: density 1% low and 5% (45 cases); Young's modulus 18% low and 21% (29 cases); index 1% high and 3% (34 cases); dielectric constant κ 3% low and 37% (76 cases); Tauc gap 13% low and 23% (31 cases, and 1 with no value). Over amorphous materials of all sorts, they were 1% high and 2% for 50 bond lengths, and 1% high and 13% for 53 coordination numbers. No formation energy or thermal conductivity was compared.", "properties": {"density": {"bar": "met", "least_change_taken_as_resolved": "12%"}, "Young's modulus": {"bar": "missed, with an error in a change of 21% (23% among films), against a bar of 11% and 64% for predicting no change", "least_change_taken_as_resolved": "26%"}, "refractive index": {"bar": "missed, with an error in a change of 4.1% among films, against a bar of 3.5% and 19% for predicting no change", "least_change_taken_as_resolved": "7%"}, "dielectric constant κ": {"bar": "missed, with an error in a change of 37% (45% among films), against a bar of 15% and 90% for predicting no change", "least_change_taken_as_resolved": "45%"}, "Tauc gap": {"bar": "missed, with an error in a change of 23%, against a bar of 9% and 39% for predicting no change", "least_change_taken_as_resolved": "26%"}, "mean bond length": {"bar": "missed, with an error in a change of 2.7% among films, against a bar of 2% and 22% for predicting no change", "least_change_taken_as_resolved": "4%"}, "mean coordination number": {"bar": "missed, with an error in a change of 13% (15% among films), against a bar of 10% and 69% for predicting no change", "least_change_taken_as_resolved": "17%"}}}, "atoms_in_the_cell": {"Mg": 2, "N": 26, "O": 35, "Si": 27, "Y": 12}, "density_g_per_cm3": 3.681, "youngs_modulus_gpa": 146.1, "mean_coordination": 4.902, "mean_bond_length_angstrom": 2.002, "formation_energy_ev_per_atom": -2.402, "bulk_modulus_gpa": 110.033, "shear_modulus_gpa": 57.128, "failures": [], "structure_from_the_learned_potential": {"cubic_cell_side_angstrom": 10.813, "positions_angstrom": {"Mg": [[9.847, 0.48, 6.333], [9.44, 9.043, 8.525]], "N": [[2.446, 0.82, 4.711], [9.113, 8.39, 10.474], [3.782, 6.11, 5.107], [1.562, 2.954, 3.008], [0.71, 5.406, 1.519], [4.39, 2.174, 3.379], [3.736, 2.847, 8.728], [4.385, 9.013, 0.795], [6.503, 7.451, 10.418], [8.984, 2.316, 9.553], [1.235, 1.761, 9.67], [2.276, 4.151, 10.516], [10.575, 8.092, 6.82], [5.998, 0.996, 1.385], [0.99, 9.103, 4.496], [9.158, 9.928, 4.681], [0.212, 0.623, 3.142], [5.58, 3.456, 6.604], [7.346, 8.144, 7.764], [1.309, 5.544, 4.176], [10.761, 2.229, 5.283], [10.357, 4.371, 9.86], [3.884, 8.954, 6.574], [8.276, 10.73, 8.081], [5.822, 5.901, 8.127], [2.884, 10.434, 9.01]], "O": [[0.148, 3.117, 7.678], [4.494, 9.13, 3.659], [9.844, 7.357, 4.2], [3.576, 1.804, 0.548], [7.19, 7.962, 4.638], [6.893, 5.45, 5.741], [0.621, 0.221, 7.57], [8.683, 2.096, 6.799], [4.048, 7.951, 9.082], [8.515, 6.054, 9.043], [4.275, 1.174, 6.804], [7.192, 4.179, 3.127], [9.593, 4.738, 6.113], [10.033, 9.287, 1.968], [8.464, 0.534, 2.289], [3.331, 4.864, 2.675], [5.438, 6.224, 3.155], [9.685, 3.014, 2.777], [7.146, 9.29, 1.423], [1.933, 5.555, 6.89], [1.01, 8.15, 0.664], [6.357, 1.737, 8.551], [0.132, 10.072, 9.946], [1.277, 6.253, 9.466], [2.984, 7.457, 2.643], [2.431, 10.066, 2.421], [5.491, 10.007, 8.541], [2.871, 3.456, 5.313], [7.746, 3.993, 8.143], [4.271, 6.239, 0.142], [6.665, 10.517, 3.759], [5.475, 3.506, 1.19], [6.585, 10.013, 6.102], [7.753, 4.378, 0.116], [7.969, 6.837, 1.808]], "Si": [[10.292, 8.559, 5.201], [10.53, 8.968, 0.319], [4.752, 7.735, 10.584], [0.054, 2.298, 3.572], [7.825, 7.995, 0.652], [1.624, 4.653, 2.716], [8.598, 4.346, 9.567], [0.924, 5.144, 10.673], [5.008, 2.326, 7.707], [10.632, 2.751, 9.316], [8.021, 1.612, 8.311], [2.812, 2.328, 3.966], [6.936, 10.682, 2.143], [9.901, 3.19, 6.343], [3.648, 8.971, 2.307], [2.724, 2.637, 10.104], [1.55, 10.54, 3.74], [6.561, 4.668, 7.202], [9.682, 10.49, 3.0], [4.785, 2.183, 1.72], [7.055, 6.887, 8.848], [3.842, 6.266, 3.378], [6.953, 9.756, 7.744], [1.263, 0.094, 9.103], [7.476, 9.517, 4.782], [3.911, 9.37, 8.181], [2.389, 5.087, 5.374]], "Y": [[5.421, 4.087, 4.428], [3.401, 5.381, 9.049], [2.118, 7.851, 5.971], [5.634, 7.357, 6.124], [2.05, 1.816, 6.872], [10.603, 5.967, 7.781], [0.648, 7.367, 2.623], [8.202, 5.99, 3.971], [6.154, 5.511, 1.172], [4.601, 10.776, 5.019], [7.937, 2.775, 1.597], [4.75, 0.112, 10.454]]}}, "structure_relaxed_by_dft": {"cubic_cell_side_angstrom": 10.807, "positions_angstrom": {"Mg": [[9.826, 0.476, 6.341], [9.438, 9.041, 8.517]], "N": [[2.445, 0.813, 4.713], [9.113, 8.381, 10.463], [3.788, 6.095, 5.109], [1.558, 2.952, 3.015], [0.717, 5.41, 1.53], [4.394, 2.164, 3.381], [3.736, 2.833, 8.733], [4.373, 9.036, 0.765], [6.494, 7.458, 10.404], [8.972, 2.328, 9.553], [1.233, 1.755, 9.685], [2.272, 4.158, 10.501], [10.555, 8.093, 6.819], [5.989, 0.99, 1.379], [0.989, 9.092, 4.495], [9.154, 9.922, 4.669], [0.209, 0.627, 3.14], [5.581, 3.441, 6.607], [7.355, 8.133, 7.749], [1.308, 5.535, 4.186], [10.768, 2.213, 5.299], [10.349, 4.363, 9.881], [3.876, 8.95, 6.546], [8.269, 10.731, 8.077], [5.817, 5.896, 8.119], [2.886, 10.44, 8.988]], "O": [[0.152, 3.105, 7.692], [4.51, 9.147, 3.632], [9.844, 7.342, 4.199], [3.564, 1.792, 0.554], [7.191, 7.963, 4.633], [6.893, 5.434, 5.735], [0.607, 0.225, 7.572], [8.678, 2.103, 6.807], [4.038, 7.943, 9.057], [8.503, 6.038, 9.037], [4.283, 1.159, 6.805], [7.167, 4.175, 3.115], [9.6, 4.735, 6.132], [10.037, 9.281, 1.966], [8.465, 0.541, 2.268], [3.339, 4.866, 2.682], [5.457, 6.239, 3.16], [9.66, 3.022, 2.821], [7.161, 9.28, 1.428], [1.943, 5.547, 6.903], [1.019, 8.141, 0.658], [6.341, 1.726, 8.576], [0.132, 10.066, 9.94], [1.265, 6.261, 9.462], [3.0, 7.458, 2.634], [2.417, 10.053, 2.417], [5.488, 9.988, 8.522], [2.883, 3.448, 5.314], [7.73, 3.974, 8.154], [4.261, 6.243, 0.131], [6.671, 10.532, 3.752], [5.458, 3.496, 1.171], [6.587, 10.014, 6.096], [7.736, 4.381, 0.124], [7.965, 6.821, 1.792]], "Si": [[10.282, 8.551, 5.195], [10.526, 8.961, 0.316], [4.742, 7.742, 10.564], [0.052, 2.296, 3.586], [7.82, 7.984, 0.641], [1.626, 4.65, 2.724], [8.595, 4.33, 9.573], [0.922, 5.151, 10.675], [5.002, 2.319, 7.711], [10.631, 2.747, 9.329], [8.008, 1.618, 8.314], [2.811, 2.319, 3.965], [6.937, 10.678, 2.131], [9.909, 3.182, 6.352], [3.65, 8.977, 2.285], [2.718, 2.642, 10.106], [1.543, 10.533, 3.74], [6.557, 4.658, 7.202], [9.677, 10.488, 2.992], [4.777, 2.177, 1.72], [7.051, 6.881, 8.84], [3.859, 6.272, 3.381], [6.956, 9.745, 7.732], [1.262, 0.095, 9.103], [7.473, 9.52, 4.774], [3.9, 9.363, 8.157], [2.39, 5.078, 5.379]], "Y": [[5.412, 4.073, 4.431], [3.389, 5.399, 9.02], [2.106, 7.837, 5.978], [5.634, 7.339, 6.117], [2.052, 1.801, 6.872], [10.583, 5.969, 7.788], [0.663, 7.375, 2.621], [8.184, 5.992, 3.95], [6.134, 5.504, 1.169], [4.609, 10.79, 5.0], [7.938, 2.786, 1.601], [4.772, 0.15, 10.406]]}}, "run_times": ["melt and quench on the learned potential PET-MAD-S 1.6 (with VASP's single points, to correct its pressure), 6 runs (99 to 102 atoms): 5,147 to 6,900 s each on 4 vCPUs (AMD EPYC).", "r²SCAN+rVV10 relaxation in VASP, 6 runs (99 to 102 atoms): 268 to 703 s each on 16 vCPUs (AMD EPYC).", "r²SCAN response to a field in VASP, 4 runs (99 to 102 atoms): 1,062 to 1,770 s each on 16 vCPUs (AMD EPYC).", "r²SCAN+rVV10 force constants in VASP, 4 runs (99 to 102 atoms): 435 to 905 s each on 16 vCPUs (AMD EPYC, Intel Xeon).", "r²SCAN+rVV10 elastic constants in VASP, 6 runs (99 to 102 atoms): 643 to 1,547 s each on 16 vCPUs (AMD EPYC, Intel Xeon).", "HSE06 levels in VASP, 4 runs (99 to 102 atoms): 127 to 332 s each on 16 vCPUs (AMD EPYC, Intel Xeon).", "r²SCAN optical spectrum in VASP, 4 runs (99 to 102 atoms): 561 to 743 s each on 16 vCPUs (AMD EPYC)."]}